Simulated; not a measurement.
{"step": "SiHCl3* → SiCl3* + H*", "covered_by": "(Cp)*, 6 in the cell, or 3.6 a nm²", "abbreviations": {"Cp": "cyclopentadienyl, C5H5"}, "face": "tetragonal MoSi₂(112)", "about": "Part of a network of reactions for the thermal atomic layer deposition of MoSi2 on itself. The slab was cut from the crystal at rev-vdW-DF2's lattice (a = 3.215, c = 7.867 Å), and is 8.3 Å thick, with its lowest 57% of atoms held and Si outermost. In rev-vdW-DF2 it had the lowest surface energy of 19 endings of 9 low-index faces that aren't polar, each in its smallest cell, at chemical potentials midway between those of the film's equilibria with its two neighbouring solids. In rev-vdW-DF2's tests of this slab with Cl, CO and an adatom, a finer k-mesh than the energies' moved an energy of adsorption by up to 0.02 eV (1.8%), a wider cell (where the site was the same) by 0.03 eV (2.3%), and more held layers by 0.09 eV (7.4%), where the percentages are of those energies' mean size. Its outer atoms shift off their symmetric places, in patterns that lie within 0.02 eV a cell of one another. The film is taken to be this form of the crystal, though it may grow in another, or be amorphous.", "method": "Plane-wave PAW DFT in our DFT code. rev-vdW-DF2 made the structures and vibrations, from starts that learned potentials proposed, and r²SCAN+rVV10, optB88-vdW and RPBE are single points on those structures. optB88-vdW is close kin to rev-vdW-DF2, so their agreement shows little. RPBE has no dispersion, so it binds large fragments too weakly, to the slab and to each other. A star marks what is adsorbed. Energies are electronic, with no zero-point energy unless they say so. PET-MAD ran with D3 dispersion. The slab is Mo32Si80, with its lowest 64 atoms held, in a cell of 1.65 nm² by 27.5 Å, with a dipole correction. Its k-mesh is 2×2 shifted for structures and 2×2 shifted for energies, which are extrapolated from a Gaussian smearing of 0.2 eV. Each energy had a search for lower electronic states. rev-vdW-DF2's also tested for a magnet, and the other methods have spin only where it found one. In a bond or a structure the slab's atoms are marked (s) and the layer's (l), and z is from the slab's highest atom under the layer alone. Atoms count as bonded within 1.22 times the sum of their covalent radii plus 0.1 Å, and hollows of different stacking aren't told apart. Wavenumbers are with the slab held still, so by the reduced mass the stretch of a bond to one of its atoms is too low, by up to about half where that atom is much the lighter. The layer is held still too, so the stretch of a heavy atom's bond to one of its light atoms can be several times too low. The layer's copies are spectators, and whatever the equation names is added to them. Every structure has that same count, which stay whole on the slab but are arranged anew, and its energy is taken against the layer alone, as its own search arranged it, which needn't be the lowest way. What is added can squeeze the spectators into the rest of a small cell, which can cost more than on a wide face at this coverage. Only a metal atom that is added, bare or in a complex, may bond to spectators, and not if one of its ligands is their like. Any other bond to one counts as another species, and so as another step. Whether such a layer would form, or last at a process's temperature, isn't tested here. Each reactant and product is at its lowest found, in a cell of its own with the whole layer. But SiHCl3* was sought by landing the free molecule, so a lower form may lie behind a barrier. A path may pass through such a form, and the values still count from the given one.", "the_layer_alone_in_rev-vdW-DF2": {"copies_by_their_bonds": {"C to 1 Si": 6}}, "search": "The learned potential PET-MAD began 18 scans and 40 guesses with the bonds half made, tried tops in 96 further arrangements of the spectators, and refined the lowest. DFT tried 1 of its lowest paths, and a lower one may exist. Moves between sites, of the spectators too, are taken to be faster than the step.", "known_errors": ["Against 15 barriers of small molecules on Ru, Rh, Ir and NiAl, derived from measurements (three are those of functionals that match molecular beams, one of them RPBE), the mean absolute error was 0.41 eV (46% of the mean size) in rev-vdW-DF2, 0.50 (55%) in r²SCAN+rVV10, 0.35 (39%) in optB88-vdW and 0.16 (18%) in RPBE. On average rev-vdW-DF2 put the 7 from the gas 0.56 eV (77%) too low, the 5 splittings on the surface 0.29 eV (31%) too low and the 3 recombinations 0.28 eV (22%) too high. In rev-vdW-DF2, 29 differences between them of over 0.2 eV (0.87 on average) were 58% off, and 86% had the right sign. So rev-vdW-DF2 missed our pass mark (0.2 eV and 25%, with differences under 50% off and 85% right in sign). RPBE met it. Trends between faces are barely tested. No measured case had a halogen, a precursor or a large ligand, or was on Mo or a silicide.", "That check is of clean faces. Among spectators only two values were checked, water's binding among O on Ru and CO's barrier to burning among O on Rh (with 0.44 of a layer, against the measured 0.5), and the mean absolute error was 0.18 eV (20% of the mean size) in rev-vdW-DF2, 0.33 (37%) in r²SCAN+rVV10, 0.18 (21%) in optB88-vdW and 0.27 (30%) in RPBE. These are too few for a pass.", "A lower arrangement may exist. A fragment that is no step's reactant has seldom had such a start.", "Of 161 random states and tops on covered faces, a search twice as long from another seed found one lower by over 0.1 eV for 29 (18%), by 1.12 eV at most, and only a higher one for 25. It found one for 1 of the 2 that had none.", "In 14 random cases with no spin in the narrower cells, VASP's r²SCAN+rVV10 gave the saddles' heights over their two ends within 0.008 eV of this program's on average (1.0% of their mean size), and 0.04 eV at worst."], "outcome": "The top is a saddle that was converged on DFT's forces, with a negative curvature along its mode. DFT relaxations from its two sides gave the structures before and after it. Those could stop at 0.05 eV/Å, so either may be a shelf and no true minimum.", "top_above_the_reactants_eV": {"covered": {"rev-vdW-DF2": 1.73, "r²SCAN+rVV10": 1.93, "optB88-vdW": 1.7, "RPBE": 2.39, "range": "0.69 eV, 36% of their mean size (0.23 eV without RPBE)"}, "clean": {"rev-vdW-DF2": 0.5, "r²SCAN+rVV10": 0.59, "optB88-vdW": 0.55, "RPBE": 0.67}}, "top_above_the_free_molecule_eV": {"covered": {"rev-vdW-DF2": 1.39, "r²SCAN+rVV10": 1.56, "optB88-vdW": 1.22, "RPBE": 2.66, "range": "1.44 eV, 84% of their mean size (0.34 eV without RPBE)", "signs": "agree"}, "clean": {"rev-vdW-DF2": 0.1, "r²SCAN+rVV10": 0.18, "optB88-vdW": 0.05, "RPBE": 0.9}}, "rates": {"about": "By transition-state theory, at kT/h over the highest in free energy of the top and the two sides, with no tunnelling, diffusion or count of equivalent paths. Where two fragments meet, a constant is per site, and is to be multiplied by both coverages. The adsorbate's atoms vibrate harmonically on a rigid slab, with imaginary modes and those under 50 cm⁻¹ raised to that, which understates the entropy of what is loosely bound. They leave out the layer's own vibrations and the entropy of its arrangements. The products apart have no energy here, so no rise to them is counted.", "°C": [200, 300, 400], "forward": {"rev-vdW-DF2_zero_point_change_to_the_top_eV": -0.13, "rev-vdW-DF2_prefactor_over_the_top_at_300_°C_per_s": "1.5e+12", "log10_rate_constant_per_s": {"rev-vdW-DF2": [-5.0, -1.9, 0.2], "r²SCAN+rVV10": [-7.1, -3.7, -1.3], "optB88-vdW": [-4.7, -1.7, 0.4], "RPBE": [-11.9, -7.7, -4.7], "range": [7.2, 6.0, 5.1], "range_without_RPBE": [2.4, 2.0, 1.7]}}, "from_the_gas": {"about": "Of an ideal gas that is trapped at every collision, and then either leaves or takes this step, on 15 sites a nm². It assumes a free way to where the path begins, which may be a ready hole in the layer, so the real chance may be orders of magnitude lower.", "collisions_per_site_and_s_at_10_Pa": [6900.0, 6300.0, 5800.0], "log10_chance_per_collision_if_the_way_in_is_free": {"rev-vdW-DF2": [-18.0, -15.4, -13.5], "r²SCAN+rVV10": [-19.8, -16.9, -14.8], "optB88-vdW": [-16.1, -13.8, -12.2], "RPBE": [-31.5, -26.5, -23.0], "range": [15.4, 12.7, 10.8], "range_without_RPBE": [3.7, 3.1, 2.6]}}}, "in_rev-vdW-DF2": {"apart": {"SiHCl3*": "it lies clear of the slab", "H*": "H to 1 Mo"}, "along_the_path": {"before": {"eV_against_the_top_on_the_structures_mesh": -1.41, "parting_Si2–H3_Å": 1.48, "bonded": "it lies clear of the slab"}, "top": {"eV_against_the_top_on_the_structures_mesh": 0.0, "parting_Si2–H3_Å": 2.27, "bonded": "H to 1 Si"}, "after": {"eV_against_the_top_on_the_structures_mesh": -0.16, "parting_Si2–H3_Å": 3.46, "bonded": "H to 1 Si"}}, "at_the_top": {"bonds_to_the_slab_Å": {"H3–Si(s)": [1.67]}, "own_bonds_Å": {"Cl1–Si2": 2.11, "Si2–Cl4": 2.1, "Si2–Cl5": 2.1}, "bader_charge_e": -0.66, "bader_charges_e": {"Cl1": -0.71, "Si2": 1.91, "H3": -0.42, "Cl4": -0.72, "Cl5": -0.71}, "work_function_eV": {"the_layer_alone": 4.54, "with_it": 5.12}, "wavenumbers_cm-1": "152i 47 52 64 69 80 159 172 200 333 408 479 486 737 905", "to_the_nearest_spectators_Å": ["Si2–H(l) 2.66", "Si2–H(l) 2.67", "Si2–H(l) 2.68"], "structure_Å": "Cl1 0.00 0.00 3.95; Si2 -2.00 0.65 3.76; H3 -2.91 0.46 1.69; Cl4 -3.14 -0.71 4.89; Cl5 -2.00 2.37 4.97; Si(s) -3.28 0.28 0.07; H(l) -1.55 -1.19 1.90; H(l) -4.53 1.51 3.80; H(l) -0.82 2.21 1.93"}}, "notes": ["Some of the clean face's values are from a cell of another width.", "In RPBE the reactant lies above the free molecule at this structure, so barriers and rates from that state mean little there."], "doubts": ["Some of these results are doubtful; see the notes after them."], "notes_on_the_results": {"doubts": ["Past the top one product has yet to bond to the surface. DFT didn't follow the rest of the way, so the barrier may be too low."]}, "run_times": ["a search for a fragment's layers with the learned potential PET-MAD (212 atoms): 7,600 s on 16 vCPUs (AMD EPYC).", "anneals by molecular dynamics, and relaxations with a learned potential, and not DFT (172 atoms): 122 s on one shared H100.", "relaxations with a learned potential, and not DFT (172 atoms): 3 s on one shared H100.", "rev-vdW-DF2 relaxation of a slab in our DFT code, 5 runs (172 atoms): 415 to 978 s each on 16 vCPUs (AMD EPYC, Intel Xeon).", "rev-vdW-DF2 single point on a slab in our DFT code, with a search for lower electronic states, 3 runs (172 to 177 atoms): 104 to 427 s each on 16 vCPUs (AMD EPYC, Intel Xeon).", "a search for a fragment's poses with the learned potential PET-MAD (117 atoms): 545 s on 16 vCPUs (Intel Xeon).", "a search for a step's saddles with the learned potential PET-MAD, 2 runs (117 to 177 atoms): 1,418 to 4,849 s each on 16 vCPUs (AMD EPYC, Intel Xeon).", "a search for a fragment's poses among spectators with the learned potential PET-MAD (177 atoms): 1,256 s on 16 vCPUs (AMD EPYC).", "rev-vdW-DF2 search for a saddle and its ends in our DFT code, with the learned potential PET-MAD choosing the steps (177 atoms): 1,493 s on 16 vCPUs (Intel Xeon).", "r²SCAN+rVV10 single point on a slab in our DFT code, with a search for lower electronic states, 2 runs (172 to 177 atoms): 201 to 453 s each on 16 vCPUs (AMD EPYC, Intel Xeon).", "optB88-vdW single point on a slab in our DFT code, with a search for lower electronic states, 2 runs (172 to 177 atoms): 62 to 65 s each on 16 vCPUs (AMD EPYC).", "RPBE single point on a slab in our DFT code, with a search for lower electronic states, 2 runs (172 to 177 atoms): 59 to 82 s each on 16 vCPUs (AMD EPYC, Intel Xeon).", "rev-vdW-DF2 force constants of an adsorbate by finite differences in our DFT code (177 atoms): 1,092 s on 16 vCPUs (Intel Xeon)."]}